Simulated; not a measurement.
{"formula": "FePO4", "space_group": "Cmcm", "property": "altermagnetism and spin splitting", "method": {"name": "r²SCAN+U (U = 2.5 eV on Fe)", "program": "dft", "known_error": "Its classing of a given order agreed with a second analysis for all 137 antiferromagnets in our tests, and r²SCAN overstated the largest splitting by 40% in the one metal that we set against photoemission (Yang et al., arXiv:2405.12575)."}, "notes": ["A mean splitting is over a k-mesh with points where symmetry allows no splitting, which in our tests made it typically 5% too low, and can hide most of a small one.", "The search can miss an order that alternates from cell to cell, which would be no altermagnet. In our tests on 166 altermagnets that such a search had put below all other sorts of order, a missed one cut that lead by over 25% in a quarter of them, and lay below the altermagnet in two.", "The remaining notes are on the crystal's structure and ground state.", "In our tests on oxides, the gap in r²SCAN with a U missed measured ones by 0.5 eV on average, and was about as often too wide as too narrow.", "r²SCAN+U can choose the wrong magnetic order, or give one to a crystal that really has none."], "caution": "The crystal's structure or ground state is in some doubt; see the notes after the results.", "structure": {"cell": {"a": 5.233, "b": 7.805, "c": 6.363}, "sites": [["Fe", "4a", 0, 0, 0], ["P", "4c", 0, 0.3491, 0.25], ["O", "8f", 0, 0.2423, 0.0511], ["O", "8g", 0.2432, 0.4659, 0.25]], "relaxed_in": "r²SCAN+U (U = 2.5 eV on Fe)", "starting_structure": "a calculated one from the Materials Project"}, "values": {"is_altermagnet": true, "largest_spin_moment_within_a_sphere_μB": 3.98, "wave_type": "d", "mean_splitting_in_the_top_1_eV_of_filled_states_eV": 0.031, "mean_splitting_in_the_bottom_1_eV_of_empty_states_eV": 0.004, "largest_splitting_in_those_filled_states_eV": 0.217, "is_clearly_below_other_sorts_of_order": true, "best_other_order_less_best_altermagnet_meV_per_magnetic_atom": 2.6}, "measured": ["Measured on FePO4 (Pnma): ordered moment 4.15 μB (for Fe, at 2 K, by neutron diffraction, on a powder)."], "ground_state": {"method": "r²SCAN+U", "program": "dft", "energy_above_hull_meV_per_atom": 0, "magnetic_order": "antiferromagnetic"}, "notes_on_the_results": {"notes": ["In the calculated order, spins are opposed in all of the Fe–Fe pairs at 3.18 Å. The real crystal's pattern can be another.", "It is an altermagnet, of d-wave type. No translation or inversion takes one spin's atoms to the other's, but a twofold rotation does. So the two spins' bands are split, with a sign that changes across two surfaces through Γ. Of the orders that were searched, the best that isn't an altermagnet lies 2.6 meV per Fe higher. That compares the best order of each sort on the structure and k-points of the search's rougher runs, and so leaves out what each gains by relaxing. Some planes of its magnetic atoms lie 4.3 Å apart, and with the spins reversed in every other period across those it would be no altermagnet. With no atom moved, that order lies 6.6 meV per Fe higher. The energy that is given for the best other order counts that one too.", "The splittings leave out spin–orbit coupling, and are between each band and the same band of the other spin at its k-point. The largest splitting found in the top 1 eV of the filled states is 0.22 eV, between −0.81 and −0.59 eV from the valence top, at a point near k = (0, 0.75, 0.25). Bands are paired in order of energy, which understates a splitting where they cross. Here k is in the reciprocal axes of the conventional cell.", "The remaining notes are on the crystal's structure and ground state.", "In rougher runs, whose k-points may differ, another magnetic order has nearly the lowest one's energy, and a gap in r²SCAN+U that is about 0.3 eV narrower."]}, "run_times": {"this_property": ["r²SCAN+U single point (12 atoms, 128 k-points, spin-polarised): 35 s on 4 vCPUs (Intel Xeon).", "r²SCAN+U single point (24 atoms, 64 k-points, spin-polarised): 32 s on 16 vCPUs (Intel Xeon).", "Together these used 11 vCPU-minutes."]}}